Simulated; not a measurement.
{"formula": "Ta2Nb3C4", "space_group": "C2/m", "property": "optical response and colour of a metal", "method": {"name": "r²SCAN", "program": "dft", "known_error": "In our tests on 21 metals, its reflectance near 633 nm missed the measured one by 4 percentage points in the median, but by 19 to 28 in copper, TiN and AuAl₂, and in an earlier test by 38 in VN."}, "notes": ["The spectrum is that of independent particles, without local fields or spin–orbit coupling. The free electrons' damping isn't calculated, but taken as 0.1 eV. The transitions between bands are smeared by 0.1 eV, and their lifetimes, which would smooth peaks and dips, are left out.", "A reflectance is a flat surface's at normal incidence, and the colour is that of its mirror reflection in daylight. They and ε are means over polarisations. The film is free-standing and has that mean ε, and the sunlight is AM1.5G. The sphere is far smaller than the wavelength, and a value for a range is a mean over photon energy.", "The lowest plasmon is taken as the first energy at which ε₁ rises through zero with an ε₂ under 2, or under 5 if that zero is sharp. The strongest peak of energy loss can lie far higher. Over 8 eV ε₁ often grazes zero, so the plasmon can be many eV wide, and another zero could have counted. Its energy hasn't been tested against measurement."], "structure": {"cell": {"a": 10.423, "b": 3.164, "c": 7.719, "beta": 120}, "sites": [["Ta", "4i", 0.3959, 0, 0.6084], ["Nb", "2a", 0, 0, 0], ["Nb", "4i", 0.2053, 0, 0.8045], ["C", "4i", 0.1994, 0, 0.3062], ["C", "4i", 0.3987, 0, 0.0999]], "relaxed_in": "r²SCAN", "starting_structure": "a calculated one from the Alexandria database"}, "values": {"unscreened_plasma_energy_of_free_electrons_eV": 3.91, "least_unscreened_plasma_energy_over_polarisations_eV": 3.38, "polarisation_of_plasmon_and_onset": "in the direction in which the crystal conducts best", "lowest_plasmon_eV": 23.23, "interband_onset_eV": null, "reflectance_percent": {"450 nm": 49, "550 nm": 51, "633 nm": 55, "650 nm": 56}, "permittivity_at_633_nm": {"ε1": 1.3, "ε2": 23}, "interband_ε2": {"0.5 eV": 55, "0.75 eV": 57, "1 eV": 41, "1.25 eV": 30, "1.5 eV": 26, "2 eV": 22, "3 eV": 16, "5 eV": 11}, "colour_CIELAB": {"L*": 77, "a*": 2, "b*": 3, "C*": 3}, "sunlight_absorbed_by_an_opaque_piece_percent": 42, "daylight_through_a_10_nm_film_percent": 22, "width_of_hyperbolic_range_eV": 0.0, "absorption_of_a_small_sphere_in_water_um2_per_um3": {"400 to 700 nm": 13, "700 to 1350 nm": 4.6}, "mean_interband_ε2_from_800_to_2500_nm": 42}, "ground_state": {"method": "r²SCAN", "program": "dft", "energy_above_hull_meV_per_atom": 33, "magnetic_order": "none"}, "notes_on_the_results": {"notes": ["The free electrons' plasma energy is 3.91 eV (4.4 along b, 3.9 at 42° from a and 3.4 at 12° from c). The plasmon is given for light polarised in the direction in which the crystal conducts best. That polarisation's ε₁ first rises through zero at 1.03 eV, but with an ε₂ of 31 that is too damped to count as a plasmon. The lowest zero that is sharp, or has little loss, is the plasmon at 23.23 eV.", "For light polarised in the direction in which the crystal conducts best, the ε₂ of the transitions between bands is already over 1 at 0.3 eV, the lowest energy that is looked at, so no onset is given. A clear window, in which it stays under 1 just above the plasmon, is looked for only where the plasmon lies under 5 eV.", "At 633 nm, by axis, ε is −1.1 + 19i at 24° from c, 2.4 + 25i at 54° from a and 2.8 + 26i along b. Depending on the polarisation, the reflectance runs from 53 to 56%, a contrast of 3 points.", "The absorption of a small sphere of it in water has no strong, clear peak between 0.5 and 5 eV, but rises to 43 μm² per μm³ by 5 eV. The sphere's plasmon needs ε₁ near −3.5 and a small ε₂.", "From 2.84 eV to 3.95 eV, ε₁ is negative for one polarisation and positive for another, and that is the widest of several such stretches. But to count as hyperbolic it has to be larger in size than ε₂ in both, and no such range is 0.05 eV wide. Within that stretch it comes nearest at 3.28 eV, where ε is −3.1 + 17i along b and 3.1 + 16i at 19° from c."]}, "run_times": {"this_property": ["r²SCAN single point with independent-particle optics (9 atoms, 540 k-points, 61 empty bands): 20 min on 4 vCPUs (AMD EPYC)."]}}